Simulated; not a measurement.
{"formula": "BiAuOTe", "space_group": "P4/nmm", "property": "surface energy and band edges", "of": {"face": "(1 1 1)", "termination": "half a plane of Au, with Bi at 0.33 Å beneath it as cut"}, "method": {"name": "r²SCAN on a slab, with HSE06 for the band edges that are marked so", "program": "dft", "known_error": "In our tests on ten faces, ionisation energies were on average 0.4 eV off in HSE06 and 0.8 in r²SCAN, and up to 1.1 and 1.7 too low (MgO), and seven faces' affinities 0.3 and 0.4 eV off on average, and up to 0.9 and 1.2; the surface energy is untested."}, "notes": ["The cut leaves half of one plane on each side, and a face that ends in a whole plane can have very different values.", "The cut breaks 6.6 Au–Te (2.92 Å), 6.6 Bi–O (2.36 Å) and 6.6 Bi–Te (3.39 Å) bonds per nm², besides 6.6 Au–Au (2.87 Å) contacts, for the two new faces together.", "The slab is bare and stoichiometric. A learned potential (PET-OMat) chose its cut and starting positions, from which r²SCAN relaxed it, with its middle held. A reconstruction may have been missed.", "The remaining notes are on the crystal's structure and ground state.", "The ground state's two gaps alone don't show whether spin–orbit coupling has inverted the bands.", "Without spin–orbit coupling, the gap in r²SCAN of a compound of Pb, Bi or Po can be far wider than the real one, as it is in PbTe and Bi₂Te₃.", "With spin–orbit coupling a gap in r²SCAN is usually too narrow, unless the bands are inverted, so it needn't be nearer the real one than the gap without."], "caution": "Some of these results are doubtful; see the notes after them.", "values": {"surface_energy_J_per_m2": null, "ionisation_energy_eV": 4.72, "electron_affinity_eV": 4.47, "ionisation_energy_hse06_eV": 4.9, "electron_affinity_hse06_eV": 4.37, "gap_at_face_eV": 0.25, "tensile_surface_stress_averaged_over_directions_N_per_m": 0.5, "outer_atoms_move_out_from_slab_middle_A": {"Au": -0.74}}, "structure": {"origin_choice": 2, "cell": {"a": 4.054, "c": 10.251}, "sites": [["Bi", "2c", 0.25, 0.25, 0.3812], ["Au", "2a", 0.75, 0.25, 0], ["O", "2b", 0.75, 0.25, 0.5], ["Te", "2c", 0.25, 0.25, 0.795]], "relaxed_in": "r²SCAN", "starting_structure": "a calculated one from the Open Quantum Materials Database", "slab": {"atoms": 48, "thickness_A": 16.6, "surface_cell": {"a": 5.73, "b": 11.02, "gamma": 74.9}}}, "ground_state": {"method": "r²SCAN", "program": "dft", "energy_above_hull_meV_per_atom": 99, "magnetic_order": "none"}, "notes_on_the_results": {"notes": ["Relaxed in a learned potential, the crystal would itself distort in this face's cell. That may have lowered the surface energy by up to 0.08 J/m², so it isn't given as a value. The slab's free planes may have distorted too, so its other values are less sure.", "Relaxing forms new Au–Au bonds of 2.80 Å in place of severed ones.", "It moves Au atoms by up to 2.0 Å, so the values are of a face that has rearranged, and may no longer end as it was cut.", "The face is weakly bound and r²SCAN lacks long-range dispersion forces, so its surface energy may be too low.", "The values leave out spin–orbit coupling, which takes the crystal's gap from 0.25 to 0.11 eV, and can move both band edges. If it inverts the bands, the real face may have states that cross the gap."]}, "run_times": {"this_property": ["The learned potential PET-OMat, first guess at the structure, which DFT may not use (8 atoms): 13 s on 4 vCPUs (AMD EPYC).", "The learned potential PET-OMat, screening and relaxations of candidate slabs, 3 runs (at most 128 atoms): from 50 s (1 face) to 7.4 min (12 faces) on 16 vCPUs, summing to 9.8 min.", "r²SCAN relaxation in a fixed cell, 9 runs (cell with vacuum): from 36 s (32 atoms, 12 k-points, 6 steps) to 3.4 min (48 atoms, 27 k-points, 10 steps) on 16 vCPUs (Intel Xeon), summing to 11 min.", "r²SCAN single point, 8 runs (cell with vacuum): from 17 s (32 atoms, 6 k-points) to 2.0 min (48 atoms, 70 k-points) on 16 vCPUs (Intel Xeon), summing to 7.0 min.", "r²SCAN single point, 5 runs: from 12 s (16 atoms, 100 k-points) to 2.5 min (8 atoms, 1,470 k-points) on 4 vCPUs (Intel Xeon), summing to 5.5 min.", "r²SCAN single point with band energies, 3 runs (48 atoms, cell with vacuum): from 95 s (25 k-points, bands at 28 k-points) to 2.5 min (70 k-points, bands at 21 k-points) on 16 vCPUs (Intel Xeon), summing to 6.0 min.", "r²SCAN single point with band energies (8 atoms, 147 k-points, bands at 1 k-point): 7 s on 4 vCPUs (Intel Xeon).", "HSE06 single point with band energies, 2 runs (8 atoms, 147 k-points): 30 s (bands at 5 k-points) and 43 s (bands at 6 k-points) on 16 vCPUs.", "HSE06 single point, 3 runs (32 atoms, cell with vacuum): from 78 s (9 k-points) to 3.4 min (10 k-points) on 16 vCPUs (Intel Xeon), summing to 6.9 min.", "Together these used 12 vCPU-hours.", "These runs were for 4 cuts of its faces together."]}}